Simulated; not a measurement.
{"step": "H2* + I* → HI* + H*", "face": "tetragonal MoSi₂(112)", "about": "Part of a network of reactions for the thermal atomic layer deposition of MoSi2 on itself. The slab was cut from the crystal at rev-vdW-DF2's lattice (a = 3.215, c = 7.867 Å), and is 8.3 Å thick, with its lowest 57% of atoms held and Si outermost. In rev-vdW-DF2 it had the lowest surface energy of 19 endings of 9 low-index faces that aren't polar, each in its smallest cell, at chemical potentials midway between those of the film's equilibria with its two neighbouring solids. In rev-vdW-DF2's tests of this slab with Cl, CO and an adatom, a finer k-mesh than the energies' moved an energy of adsorption by up to 0.02 eV (1.8%), a wider cell (where the site was the same) by 0.03 eV (2.3%), and more held layers by 0.09 eV (7.4%), where the percentages are of those energies' mean size. Its outer atoms shift off their symmetric places, in patterns that lie within 0.02 eV a cell of one another. The film is taken to be this form of the crystal, though it may grow in another, or be amorphous.", "method": "Plane-wave PAW DFT in our DFT code. rev-vdW-DF2 made the structures and vibrations, from starts that learned potentials proposed, and r²SCAN+rVV10, optB88-vdW and RPBE are single points on those structures. optB88-vdW is close kin to rev-vdW-DF2, so their agreement shows little, and RPBE has no dispersion, so it binds large fragments too weakly. A star marks what is adsorbed. Each fragment is alone in its cell on a clean face, where a film that grows is crowded and rough. Energies are electronic, with no zero-point energy unless they say so. The slab is Mo24Si60, with its lowest 48 atoms held, in a cell of 1.24 nm² by 25 Å, with a dipole correction. Its k-mesh is 2×2 shifted for structures and 3×3 for energies, which are extrapolated from a Gaussian smearing of 0.2 eV. Each energy had a search for lower electronic states. rev-vdW-DF2's also tested for a magnet, and the other methods have spin only where it found one. Wavenumbers are with the slab held still, so by the reduced mass the stretch of a bond to one of its atoms is too low, by up to about half where that atom is much the lighter. Reactants and products are each at their lowest found, and apart, from runs that aren't among those timed here. For a metal complex that any cycle doses, a whole silane, H2, O2, O3 and N2O, that is only among the forms in which it lands from the gas. Atoms count as bonded within 1.22 times the sum of their covalent radii plus 0.1 Å, and hollows of different stacking aren't told apart.", "search": "The learned potential PET-MAD began 18 scans and 40 guesses with the bonds half made, and refined the lowest, which it also tried at 24 other places. Another learned potential climbed from 32 copies of the lowest tops. DFT tried 4 of the lowest paths, and a lower one may exist. Moves between sites and conformers are taken to be faster than the step. One calculator jumped between all these structures, which is the likely cause of any warning on its trajectory's energy.", "known_errors": ["Against 15 barriers of small molecules on Ru, Rh, Ir and NiAl, derived from measurements (three are those of functionals that match molecular beams, one of them RPBE), the mean absolute error was 0.41 eV (46% of the mean size) in rev-vdW-DF2, 0.50 (55%) in r²SCAN+rVV10, 0.35 (39%) in optB88-vdW and 0.16 (18%) in RPBE. On average rev-vdW-DF2 put the 7 from the gas 0.56 eV (77%) too low, the 5 splittings on the surface 0.29 eV (31%) too low and the 3 recombinations 0.28 eV (22%) too high. In rev-vdW-DF2, 29 differences between them of over 0.2 eV (0.87 on average) were 58% off, and 86% had the right sign. So rev-vdW-DF2 missed our pass mark (0.2 eV and 25%, with differences under 50% off and 85% right in sign). RPBE met it. Trends between faces are barely tested. No measured case had a halogen, a precursor or a large ligand, or was on Mo or a silicide.", "A random 162 steps were searched again on PET-MAD alone, about three times as hard and from another seed. In rev-vdW-DF2 its top was over 0.1 eV lower (about 14% of a typical barrier) in 24, and that much higher in 11. Only 10 of the lower ones were converged saddles that lead to the products, and those were at most 0.5 eV lower.", "As a test of the program alone, VASP made r²SCAN+rVV10 single points on the same structures for 1099 steps of smaller fragments without spin. Its barriers differed from our DFT code's by a mean 0.004 eV (0.6% of their mean size), and by at most 0.03."], "outcome": "The top is a saddle that was converged on DFT's forces, with a negative curvature along its mode. DFT relaxations from its two sides gave the structures before and after it. Those could stop at 0.05 eV/Å, so either may be a shelf and no true minimum.", "top_above_the_reactants_eV": {"rev-vdW-DF2": 0.88, "r²SCAN+rVV10": 0.85, "optB88-vdW": 0.94, "RPBE": 0.98, "range": "0.13 eV, 14% of their mean size (0.09 eV without RPBE)"}, "reaction_energy_eV": {"rev-vdW-DF2": 0.8, "r²SCAN+rVV10": 0.79, "optB88-vdW": 0.82, "RPBE": 0.86, "range": "0.07 eV, 9% of their mean size (0.03 eV without RPBE)", "signs": "agree"}, "rates": {"about": "By transition-state theory, at kT/h over the highest in free energy of the top and the two sides, with no tunnelling, diffusion or count of equivalent paths. Where two fragments meet, a constant is per site, and is to be multiplied by both coverages. The adsorbate's atoms vibrate harmonically on a rigid slab, with imaginary modes and those under 50 cm⁻¹ raised to that, which understates the entropy of what is loosely bound.", "°C": [200, 300, 400], "forward": {"rev-vdW-DF2_zero_point_change_to_the_top_eV": -0.02, "rev-vdW-DF2_prefactor_over_the_top_at_300_°C_per_s": "9.0e+09", "log10_rate_constant_per_s": {"rev-vdW-DF2": [1.0, 2.4, 3.4], "r²SCAN+rVV10": [1.3, 2.7, 3.6], "optB88-vdW": [0.4, 1.9, 3.0], "RPBE": [0.0, 1.6, 2.7], "range": [1.3, 1.1, 0.9], "range_without_RPBE": [0.9, 0.8, 0.6]}}, "backward": {"rev-vdW-DF2_zero_point_change_to_the_top_eV": -0.07, "rev-vdW-DF2_prefactor_over_the_top_at_300_°C_per_s": "7.8e+11", "log10_rate_constant_per_s": {"rev-vdW-DF2": [11.8, 11.8, 11.8], "r²SCAN+rVV10": [12.0, 12.0, 12.0], "optB88-vdW": [11.4, 11.5, 11.5], "RPBE": [11.4, 11.4, 11.5], "range": [0.6, 0.6, 0.5], "range_without_RPBE": [0.6, 0.5, 0.5]}}}, "in_rev-vdW-DF2": {"apart": {"H2*": "no bond to the slab", "I*": "I to 1 Si", "H*": "H to 1 Si", "HI*": "no bond to the slab"}, "along_the_path": {"before": {"eV_against_the_top_on_the_structures_mesh": -0.87, "parting_H1–H2_Å": 0.75, "forming_H1–I3_Å": 4.37, "bonded": "I to 1 Si"}, "top": {"eV_against_the_top_on_the_structures_mesh": 0.0, "parting_H1–H2_Å": 1.1, "forming_H1–I3_Å": 1.83, "bonded": "H to 1 Si; I to 1 Si"}, "after": {"eV_against_the_top_on_the_structures_mesh": -0.05, "parting_H1–H2_Å": 1.74, "forming_H1–I3_Å": 1.65, "bonded": "H to 1 Si"}}, "at_the_top": {"bonds_to_the_slab_Å": {"H2–Si(s)": [1.63], "I3–Si(s)": [3.11]}, "own_bonds_Å": {"H1–I3": 1.83}, "bader_charge_e": -0.53, "bader_charges_e": {"H1": 0.11, "H2": -0.47, "I3": -0.17}, "work_function_eV": {"clean": 4.58, "with_it": 4.64}, "largest_move_of_a_slab_atom_Å": 0.18, "wavenumbers_cm-1": "185i 20 59 195 454 643 775 904 1576", "structure_Å": "H1 0.00 0.00 2.14; H2 0.66 -0.73 1.65; I3 -1.10 1.29 2.82; Si(s) 0.98 -0.94 0.07; Si(s) -2.08 2.17 0.01"}}, "run_times": ["a search for a fragment's poses with the learned potential PET-MAD (86 atoms): 152 s on 16 vCPUs (AMD EPYC).", "a search for a step's saddles with the learned potential PET-MAD (87 atoms): 939 s on 16 vCPUs (AMD EPYC).", "rev-vdW-DF2 search for a saddle and its ends in our DFT code, with the learned potential PET-MAD choosing the steps, 2 runs (87 atoms): 505 to 772 s each on 16 vCPUs (AMD EPYC).", "rev-vdW-DF2 relaxation of a slab in our DFT code (84 atoms): 23 s on 16 vCPUs (AMD EPYC).", "rev-vdW-DF2 single point on a slab in our DFT code, with a search for lower electronic states, 3 runs (84 to 87 atoms): 16 to 348 s each on 16 vCPUs (AMD EPYC).", "r²SCAN+rVV10 single point on a slab in our DFT code, with a search for lower electronic states, 2 runs (84 to 87 atoms): 92 to 101 s each on 16 vCPUs (AMD EPYC).", "optB88-vdW single point on a slab in our DFT code, with a search for lower electronic states, 2 runs (84 to 87 atoms): 29 to 60 s each on 16 vCPUs (AMD EPYC).", "RPBE single point on a slab in our DFT code, with a search for lower electronic states, 2 runs (84 to 87 atoms): 41 to 47 s each on 16 vCPUs (AMD EPYC).", "searches for saddles and their ends with a learned potential, and not DFT (87 atoms): 15 s on one shared H100.", "rev-vdW-DF2 force constants of an adsorbate by finite differences in our DFT code (87 atoms): 261 s on 16 vCPUs (AMD EPYC)."]}